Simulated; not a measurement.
{"formula": "Mg2Ag2Au3", "space_group": "C2/m", "property": "plasma frequency and Fermi velocity", "method": {"name": "r²SCAN", "program": "The DFT code and BoltzTraP2 26.3.1", "known_error": "In our tests on 28 metals, its plasma frequencies missed the measured ones by 13% in the median and were mostly too high, most of all in the magnets Fe and FeSn, at 1.7 and 2.6 times the measured."}, "notes": ["BoltzTraP2 interpolated the bands from 437 irreducible k-points. The sums over the Fermi surface are at 300 K, without spin–orbit coupling. The plasma frequency is Drude's, unscreened. All electrons are taken to have one mean free path λ, which isn't calculated. Correlations that make electrons heavier are left out."], "values": {"plasma_frequency_eV": 6.81, "rms_fermi_velocity_1e5_m_per_s": 11.4, "resistivity_times_mean_free_path_1e-16_ohm_m2": 12.6, "lowest_plasma_frequency_eV": 6.11, "highest_plasma_frequency_eV": 7.63, "resistivity_times_mean_free_path_along_best_axis_1e-16_ohm_m2": 10.3, "resistivity_times_mean_free_path_along_worst_axis_1e-16_ohm_m2": 15.0}, "structure": {"cell": {"a": 9.184, "b": 4.09, "c": 6.575, "beta": 97.85}, "sites": [["Mg", "4i", 0.4234, 0, 0.2629], ["Ag", "4i", 0.1392, 0, 0.4286], ["Au", "2a", 0, 0, 0], ["Au", "4i", 0.2831, 0, 0.8461]], "relaxed_in": "r²SCAN", "starting_structure": "a calculated one from the Alexandria database"}, "ground_state": {"method": "r²SCAN", "program": "dft", "energy_above_hull_meV_per_atom": 52, "magnetic_order": "none"}, "notes_on_the_results": {"notes": ["The plasma frequency is 7.63 eV at 3° from a, 6.61 along b and 6.11 at 3° from the normal to the ab plane, with a root mean square of 6.81. On their own k-mesh, these sums have 0.24 states per eV and atom at the Fermi level.", "The resistivity times λ is 10.3 × 10⁻¹⁶ Ω m² at 2° from a, 13.3 along b and 15.0 at 2° from the normal to the ab plane, with a harmonic mean of 12.6."]}, "run_times": {"this_property": ["r²SCAN single point with band energies, 3 runs (7 atoms, 400 k-points): from 10 s (bands at 162 k-points) to 14 s (bands at 320 k-points) on 16 vCPUs (AMD EPYC), summing to 34 s.", "BoltzTraP2, band interpolation and Boltzmann transport, 2 runs (7 atoms, 5 bands): 11 s (162 irreducible k-points) and 11 s (437 irreducible k-points) on 4 vCPUs (Intel Xeon).", "Together these used 11 vCPU-minutes."]}}